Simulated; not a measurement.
{"formula": "Hf3Se", "space_group": "Cmcm", "property": "relaxed structure and formation energy", "method": {"name": "r²SCAN", "program": "dft", "known_error": "On compounds other than oxides and halides in our tests, it missed measured formation enthalpies by 0.06 eV per atom and volumes by 1.6% on average. Its competing phases and elements may have used one too. Put on one zero, their energies agreed within 0.13 meV per atom in nine of ten, but about one magnetic run in fifty ended in another state."}, "notes": ["A learned potential took the relaxation's first steps, and DFT finished it. No distortion of lower symmetry was looked for, except any that an order of spins or orbitals brings, so the crystal may be unstable against one.", "The values with spin–orbit coupling rest on a further run, with no atom moved. All the others leave it out.", "The hull is built from a list of measured and predicted phases of these elements, in the same method. Most of those were relaxed by a learned potential and then loosely by DFT, which in a few left the potential's cell as it was.", "In our tests the cohesive energies of 22 transition metals missed by 0.4 eV per atom on average, and a compound carries its elements' errors in proportion.", "The states at the Fermi level are averaged over about 0.1 eV.", "A label such as Hf1 counts that element's sites, in the structure's order.", "The formation energy is relative to hcp Hf and trigonal Se.", "Our list of phases has no other structure of this formula, so none was compared."], "values": {"formation_energy_eV_per_atom": -0.635, "energy_above_hull_meV_per_atom": 64, "cohesive_energy_eV_per_atom": 6.04, "band_gap_eV": 0.0, "states_at_fermi_level_per_eV_per_atom": 0.55, "unenhanced_sommerfeld_coefficient_mJ_per_K2_per_mol_of_atoms": 1.29, "density_g_per_cm3": 12.76, "volume_Å3_per_atom": 19.99, "magnetic_order": "none", "formation_energy_with_spin_orbit_eV_per_atom": -0.635, "band_gap_with_spin_orbit_eV": 0.0, "states_at_fermi_level_with_spin_orbit_per_eV_per_atom": 0.55, "dimensions_of_bonding": 3, "is_polar": false, "nearest_neighbours_Å": {"Hf–Se": 2.73}, "neighbours": {"Hf1": "3 Se (2 at 2.83 and 1 at 2.91 Å) and 12 Hf at 3.19 to 3.62 Å", "Hf2": "3 Se (2 at 2.73 and 1 at 2.92 Å) and 11 Hf at 2.83 to 3.69 Å", "Se": "9 Hf at 2.73 to 2.92 Å"}, "lowest_mixture_of_other_formulas": [{"formula": "Hf2Se", "space_group": "P6_3/mmc", "share_of_atoms": 0.75, "formation_energy_eV_per_atom": -0.932, "structure_is_from": "the Materials Project"}, {"formula": "Hf", "share_of_atoms": 0.25}], "energy_above_that_mixture_meV_per_atom": 64}, "structure": {"cell": {"a": 3.565, "b": 10.227, "c": 8.774}, "sites": [["Hf", "4c", 0, 0.0608, 0.25], ["Hf", "8f", 0, 0.3658, 0.0396], ["Se", "4c", 0, 0.7759, 0.25]], "relaxed_in": "r²SCAN", "before_relaxation": {"source": "a calculated one from the Alexandria database", "space_group": "Cmcm", "cell": {"a": 3.584, "b": 10.275, "c": 8.756}, "sites": [["Hf", "4c", 0, 0.058, 0.25], ["Hf", "8f", 0, 0.3652, 0.0405], ["Se", "4c", 0, 0.7724, 0.25]]}}, "notes_on_the_results": {"notes": ["No lower state came from starting with parallel spins."]}, "run_times": {"relaxation_and_ground_state": ["The learned potential PET-MAD, first guess at the structure, which DFT may not use (8 atoms): 15 s on 4 vCPUs (AMD EPYC).", "r²SCAN single point, 5 runs (8 atoms): from 16 s (192 k-points, light settings) to 34 s (576 k-points) on 4 vCPUs (AMD EPYC), summing to 2.1 min.", "r²SCAN relaxation, 2 runs (8 atoms): 19 s (288 k-points, 7 steps) and 21 s (576 k-points, 5 steps) on 16 vCPUs (AMD EPYC).", "r²SCAN single point with band energies (8 atoms, 288 k-points, bands at 238 k-points): 15 s on 16 vCPUs (AMD EPYC).", "r²SCAN single point with density of states (8 atoms, 108 k-points, 864-point k-mesh for the density of states): 29 s on 4 vCPUs (AMD EPYC).", "r²SCAN+SOC single point with density of states (8 atoms, 108 k-points, 864-point k-mesh for the density of states): 30 s on 16 vCPUs (AMD EPYC).", "Together these used 34 vCPU-minutes."]}}